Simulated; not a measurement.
{"fragment": "SiHI2", "formula": "SiHI2", "covered_by": "I*, 10 in the cell, or 6.3 a nm²", "face": "PtSi(011)", "about": "Part of a network of reactions for the thermal atomic layer deposition of PtSi on itself. The slab was cut from the crystal at rev-vdW-DF2's lattice (a = 5.657, b = 3.626, c = 5.967 Å), and is 8.2 Å thick, with its lowest 50% of atoms held and Si outermost. In rev-vdW-DF2 it had the lowest surface energy of 37 endings of 9 low-index faces that aren't polar, each in its smallest cell, at chemical potentials midway between those of the film's equilibria with its two neighbouring solids. In rev-vdW-DF2's tests of this slab with Cl, CO and an adatom, a finer k-mesh than the energies' moved an energy of adsorption by up to 0.02 eV (1.4%), and more held layers by 0.11 eV (9.7%), where the percentages are of those energies' mean size.", "method": "Plane-wave PAW DFT in our DFT code. rev-vdW-DF2 made the structures and vibrations, from starts that learned potentials proposed, and r²SCAN+rVV10, optB88-vdW and RPBE are single points on those structures. optB88-vdW is close kin to rev-vdW-DF2, so their agreement shows little. RPBE has no dispersion, so it binds large fragments too weakly, to the slab and to each other. A star marks what is adsorbed. Energies are electronic, with no zero-point energy unless they say so. PET-MAD ran with D3 dispersion. The slab is Pt48Si48, with its lowest 48 atoms held, in a cell of 1.58 nm² by 25 Å, with a dipole correction. Its k-mesh is 2×2 shifted for structures and 2×2 shifted for energies, which are extrapolated from a Gaussian smearing of 0.2 eV. Each energy had a search for lower electronic states. rev-vdW-DF2's also tested for a magnet, and the other methods have spin only where it found one. In a bond or a structure the slab's atoms are marked (s) and the layer's (l), and z is from the slab's highest atom under the layer alone. Atoms count as bonded within 1.22 times the sum of their covalent radii plus 0.1 Å, and hollows of different stacking aren't told apart. Wavenumbers are with the slab held still, so by the reduced mass the stretch of a bond to one of its atoms is too low, by up to about half where that atom is much the lighter. The layer is held still too, so the stretch of a heavy atom's bond to one of its light atoms can be several times too low. The layer's copies are spectators, and whatever the equation names is added to them. Every structure has that same count, which stay whole on the slab but are arranged anew, and its energy is taken against the layer alone, as its own search arranged it, which needn't be the lowest way. What is added can squeeze the spectators into the rest of a small cell, which can cost more than on a wide face at this coverage. Only a metal atom that is added, bare or in a complex, may bond to spectators, and not if one of its ligands is their like. Any other bond to one counts as another species, and so as another step. Whether such a layer would form, or last at a process's temperature, isn't tested here.", "the_layer_alone_in_rev-vdW-DF2": {"copies_by_their_bonds": {"I to 1 Si": 8, "I to 2 Pt and 1 Si": 2}}, "known_errors": ["Against 9 binding energies of H, O and small molecules on Ru, Rh and Ir, derived from measurements, the mean absolute error was 0.33 eV (29% of the mean size) in rev-vdW-DF2, 0.49 (43%) in r²SCAN+rVV10, 0.33 (29%) in optB88-vdW and 0.29 (25%) in RPBE. In rev-vdW-DF2, all of them were too strong. RPBE's error is mostly that of NH₃ and two alkanes, which it binds too weakly or not at all. In rev-vdW-DF2, 7 differences between them of over 0.2 eV (0.61 on average) were 25% off, and 100% had the right sign. So rev-vdW-DF2 missed our pass mark (0.2 eV and 25%, with differences under 50% off and 85% right in sign). Trends between faces are barely tested. No measured case had a halogen, a precursor or a large ligand, or was on Mo or a compound.", "That check is of clean faces. Among spectators only two values were checked, water's binding among O on Ru and CO's barrier to burning among O on Rh (with 0.44 of a layer, against the measured 0.5), and the mean absolute error was 0.18 eV (20% of the mean size) in rev-vdW-DF2, 0.33 (37%) in r²SCAN+rVV10, 0.18 (21%) in optB88-vdW and 0.27 (30%) in RPBE. These are too few for a pass.", "A lower arrangement may exist. A fragment that is no step's reactant has seldom had such a start.", "Of 161 random states and tops on covered faces, a search twice as long from another seed found one lower by over 0.1 eV for 29 (18%), by 1.12 eV at most, and only a higher one for 25. It found one for 1 of the 2 that had none.", "In 14 random cases with no spin in the narrower cells, VASP's r²SCAN+rVV10 gave the saddles' heights over their two ends within 0.008 eV of this program's on average (1.0% of their mean size), and 0.04 eV at worst."], "search": "The learned potential PET-MAD relaxed 120 starts, and then 64 changes to the lowest. Some were set aside, as it bonded to a spectator (30 starts); a spectator rose out of contact with the slab (21 starts); it broke up (6 starts). Another learned potential relaxed the lowest again. DFT relaxed 5 of the proposed structures.", "reaction": "2 HI(g) + SiH4(g) → SiHI2* + 2.5 H2(g)", "its_energy_eV": {"covered": {"rev-vdW-DF2": -1.1, "r²SCAN+rVV10": -1.2, "optB88-vdW": -1.09, "RPBE": 0.88, "range": "2.08 eV, 195% of their mean size (0.11 eV without RPBE)", "signs": "differ, but only by RPBE's"}, "clean": {"rev-vdW-DF2": -2.64, "r²SCAN+rVV10": -2.86, "optB88-vdW": -2.72, "RPBE": -1.85}}, "rise_from_the_clean_face_eV": {"rev-vdW-DF2": 1.55, "r²SCAN+rVV10": 1.66, "optB88-vdW": 1.64, "RPBE": 2.73, "range": "1.18 eV, 62% of their mean size (0.11 eV without RPBE)", "signs": "agree"}, "in_rev-vdW-DF2": {"bonded": "Si to 1 Si", "bonded_on_the_clean_face": "Si to 1 Si", "bonds_to_the_slab_Å": {"Si2–Si(s)": [2.4]}, "own_bonds_Å": {"I1–Si2": 2.48, "Si2–H3": 1.49, "Si2–I4": 2.47}, "bader_charge_e": -0.05, "bader_charges_e": {"I1": -0.46, "Si2": 1.49, "H3": -0.62, "I4": -0.46}, "work_function_eV": {"the_layer_alone": 4.95, "with_it": 5.01}, "wavenumbers_cm-1": "33 43 46 55 63 101 215 349 365 627 732 2164", "to_the_nearest_spectators_Å": ["H3–I(l) 3.05", "Si2–I(l) 3.68", "Si2–I(l) 3.74"], "structure_Å": "I1 0.00 0.00 3.81; Si2 -0.29 1.74 2.07; H3 0.86 2.63 2.40; I4 -2.38 2.94 2.56; Si(s) -0.11 1.33 -0.29; I(l) 3.81 3.20 1.87; I(l) 0.60 5.19 1.17; I(l) -2.92 -0.78 1.27"}, "run_times": ["a search for a fragment's layers with the learned potential PET-MAD (116 atoms): 3,617 s on 16 vCPUs (AMD EPYC).", "anneals by molecular dynamics, and relaxations with a learned potential, and not DFT (106 atoms): 83 s on one shared H100.", "relaxations with a learned potential, and not DFT, 2 runs (106 to 110 atoms): 1 to 2 s each on one shared H100.", "rev-vdW-DF2 relaxation of a slab in our DFT code, 10 runs (106 to 110 atoms): 114 to 218 s each on 16 vCPUs (AMD EPYC, Intel Xeon).", "rev-vdW-DF2 single point on a slab in our DFT code, with a search for lower electronic states, 3 runs (106 to 110 atoms): 55 to 885 s each on 16 vCPUs (AMD EPYC, Intel Xeon).", "a search for a fragment's poses with the learned potential PET-MAD (100 atoms): 682 s on 16 vCPUs (AMD EPYC).", "a search for a fragment's poses among spectators with the learned potential PET-MAD (110 atoms): 915 s on 16 vCPUs (Intel Xeon).", "r²SCAN+rVV10 single point on a slab in our DFT code, with a search for lower electronic states, 2 runs (106 to 110 atoms): 185 to 303 s each on 16 vCPUs (AMD EPYC).", "optB88-vdW single point on a slab in our DFT code, with a search for lower electronic states, 2 runs (106 to 110 atoms): 48 to 67 s each on 16 vCPUs (AMD EPYC, Intel Xeon).", "RPBE single point on a slab in our DFT code, with a search for lower electronic states, 2 runs (106 to 110 atoms): 50 to 63 s each on 16 vCPUs (AMD EPYC).", "rev-vdW-DF2 force constants of an adsorbate by finite differences in our DFT code (110 atoms): 575 s on 16 vCPUs (AMD EPYC)."]}